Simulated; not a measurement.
{"formula": "Sr2Au5Al5", "space_group": "Amm2", "property": "relaxed structure and formation energy", "method": {"name": "r²SCAN", "program": "our DFT code", "known_error": "On alloys and other crystals with few anions or none in our tests, it missed measured formation enthalpies by 0.05 eV per atom and volumes by 1.5% on average. Its competing phases and elements may have used any of our builds. Put on one zero, their energies agreed within 0.13 meV per atom in nine of ten, but about one magnetic run in fifty ended in another state."}, "notes": ["A learned potential took the relaxation's first steps, and DFT finished it. No distortion of lower symmetry was looked for, except any that an order of spins or orbitals brings, so the crystal may be unstable against one.", "The values with spin–orbit coupling rest on a further run, with no atom moved. All the others leave it out. In our tests on six compounds, our DFT code and VASP differed by 0.01 eV per atom on average in the coupling's effect on the formation energy.", "The hull is built from a list of measured and predicted phases of these elements, in the same method. Most of those were relaxed by a learned potential and then loosely by DFT, which in a few left the potential's cell as it was.", "In our tests the cohesive energies of 22 transition metals missed by 0.4 eV per atom on average, and a compound carries its elements' errors in proportion.", "The states at the Fermi level are averaged over about 0.1 eV.", "A label such as Sr1 counts that element's sites, in the structure's order.", "The formation energy is relative to fcc Sr (ferromagnetic in r²SCAN, unlike the real metal; the moments lower that metal by about 8 meV per Sr atom), fcc Au and fcc Al."], "structure": {"cell": {"a": 5.47, "b": 10.687, "c": 8.455}, "sites": [["Sr", "2a", 0, 0, 0], ["Sr", "2b", 0.5, 0, 0.3489], ["Au", "2a", 0, 0, 0.6115], ["Au", "4d", 0, 0.1842, 0.3678], ["Au", "4e", 0.5, 0.187, 0.939], ["Al", "2b", 0.5, 0, 0.7525], ["Al", "8f", 0.2489, 0.2079, 0.6561]], "relaxed_in": "r²SCAN", "before_relaxation": {"source": "a guess, made by putting other elements into a structure that a learned potential had relaxed, and scaling its cell", "space_group": "Amm2", "cell": {"a": 5.499, "b": 11.013, "c": 8.324}, "sites": [["Sr", "2a", 0, 0, 0], ["Sr", "2b", 0.5, 0, 0.3239], ["Au", "2a", 0, 0, 0.5969], ["Au", "4d", 0, 0.1928, 0.3619], ["Au", "4e", 0.5, 0.1873, 0.9313], ["Al", "2b", 0.5, 0, 0.7455], ["Al", "8f", 0.2495, 0.2022, 0.6461]]}}, "values": {"formation_energy_eV_per_atom": -0.672, "energy_above_hull_meV_per_atom": 1, "cohesive_energy_eV_per_atom": 3.89, "band_gap_eV": 0.0, "states_at_fermi_level_per_eV_per_atom": 0.3, "unenhanced_sommerfeld_coefficient_mJ_per_K2_per_mol_of_atoms": 0.71, "density_g_per_cm3": 8.7, "volume_Å3_per_atom": 20.59, "magnetic_order": "none", "formation_energy_with_spin_orbit_eV_per_atom": -0.696, "band_gap_with_spin_orbit_eV": 0.0, "states_at_fermi_level_with_spin_orbit_per_eV_per_atom": 0.3, "dimensions_of_bonding": 3, "is_polar": true, "nearest_neighbours_Å": {"Au–Al": 2.53, "Sr–Au": 3.28}, "neighbours": {"Sr1": "9 Au at 3.28 to 3.68 Å, 10 Al (2 at 3.44, 4 at 3.65 and 4 at 3.90 Å) and 2 Sr at 4.02 Å", "Sr2": "10 Au (8 at 3.37 to 3.52 and 2 at 4.00 Å), 9 Al (1 at 3.41, 4 at 3.68 and 4 at 3.78 Å) and 2 Sr at 4.02 Å", "Au1": "6 Al (4 at 2.63 and 2 at 2.98 Å), 2 Au at 2.85 Å and 3 Sr (1 at 3.28 and 2 at 3.52 Å)", "Au2": "4 Al (2 at 2.53 and 2 at 2.80 Å), 3 Au (1 at 2.85 and 2 at 3.12 Å) and 4 Sr (2 at 3.37, 1 at 3.55 and 1 at 3.68 Å)", "Au3": "5 Al (3 at 2.55 and 2 at 2.77 Å), 2 Au at 3.12 Å and 4 Sr (3 at 3.43 and 1 at 4.00 Å) [1 more Au at 4.00 Å]", "Al1": "4 Au (2 at 2.55 and 2 at 2.98 Å), 4 Al at 2.74 Å and 3 Sr (1 at 3.41 and 2 at 3.44 Å)", "Al2": "5 Au at 2.53 to 2.80 Å, 3 Al (1 at 2.72, 1 at 2.74 and 1 at 2.75 Å) and 3 Sr (1 at 3.65, 1 at 3.68 and 1 at 3.78 Å)"}, "lowest_mixture_of_other_formulas": [{"formula": "SrAu2Al2", "space_group": "I4/mmm", "share_of_atoms": 0.417, "formation_energy_eV_per_atom": -0.701, "structure_is_from": "OQMD"}, {"formula": "SrAu3Al4", "space_group": "P4/mmm", "share_of_atoms": 0.333, "formation_energy_eV_per_atom": -0.62, "structure_is_from": "Alexandria"}, {"formula": "SrAu3Al2", "space_group": "Pnma", "share_of_atoms": 0.25, "formation_energy_eV_per_atom": -0.698, "structure_is_from": "the Materials Project"}], "energy_above_that_mixture_meV_per_atom": 1}, "notes_on_the_results": {"notes": ["Another structure of this formula, one built by analogy with a form of Sr₂Ag₅Al₅, in space group Pmmm, lies 80 meV per atom above the crystal.", "No lower state came from starting with parallel spins."]}, "run_times": {"relaxation_and_ground_state": ["The learned potential PET-MAD, first guess at the structure, which DFT may not use (12 atoms): 17 s on 4 vCPUs (AMD EPYC).", "Our DFT code, r²SCAN single point, 2 runs (12 atoms): 27 s (175 k-points, light settings) and 32 s (48 k-points, spin-polarised) on 4 vCPUs (Intel Xeon).", "Our DFT code, r²SCAN single point, 3 runs (12 atoms): from 8 s (175 k-points, spin-polarised, light settings) to 20 s (360 k-points) on 16 vCPUs, summing to 46 s.", "Our DFT code, r²SCAN relaxation (12 atoms, 180 k-points, 5 steps): 31 s on 16 vCPUs (Intel Xeon).", "Our DFT code, r²SCAN single point with band energies (12 atoms, 192 k-points, bands at 171 k-points): 15 s on 16 vCPUs (AMD EPYC).", "Our DFT code, r²SCAN single point with density of states (12 atoms, 90 k-points, 720-point k-mesh for the density of states): 32 s on 16 vCPUs (Intel Xeon).", "Our DFT code, r²SCAN+SOC single point with density of states (12 atoms, 90 k-points, 720-point k-mesh for the density of states): 80 s on 16 vCPUs (Intel Xeon).", "Together these used 59 vCPU-minutes."]}}